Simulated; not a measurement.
{"formula": "LiNi(SO4)F", "space_group": "P-1", "property": "refractive index and optical absorption", "method": {"name": "r²SCAN+U by independent particles, moved to HSE06's gap, without excitons, local fields, phonons or spin–orbit coupling", "program": "dft", "known_error": "We have no test on magnets, and in our tests on 54 other crystals with direct gaps over 1.2 eV, it missed the refractive index measured below the gap by 3% on average."}, "notes": ["In a magnet one shift for all transitions is crude, and those within an ion's own shell, which colour many such crystals, are missing.", "The onsets share the error of HSE06's gap. In our tests on 44 magnetic insulators of 3d metals, HSE06 missed the measured gap, mostly an edge of absorption, by 0.7 eV on average, and was usually too wide.", "The remaining notes are on the crystal's structure and ground state.", "In our tests on oxides of divalent Mn or Ni, the gap in r²SCAN with a U was mostly too narrow, by up to 1.8 eV.", "r²SCAN+U can choose the wrong magnetic order, or give one to a crystal that really has none."], "values": {"refractive_index_at_long_wavelengths": 1.62, "electronic_permittivity": 2.63, "refractive_index_at_589_nm": 1.64, "refractive_index_at_589_nm_by_polarisation": {"at 22° from c": 1.62, "at 54° from a": 1.64, "at 38° from b": 1.65}, "birefringence_at_long_wavelengths": 0.022, "birefringence_at_589_nm": 0.023, "abbe_number": 69, "onset_of_direct_absorption_at_1_per_μm_eV": 5.93, "onset_above_band_gap_eV": 0.07, "onset_of_direct_absorption_at_10_per_μm_eV": 6.32, "direct_absorption_at_589_nm_per_μm": 0, "efficiency_of_an_ideal_solar_cell_0.5_μm_thick_by_direct_absorption_percent": 0.0}, "structure": {"cell": {"a": 5.122, "b": 5.377, "c": 7.135, "alpha": 106.87, "beta": 107.74, "gamma": 98.75}, "sites": [["Li", "2i", 0.2793, 0.6451, 0.2957], ["Ni", "1a", 0, 0, 0], ["Ni", "1b", 0, 0, 0.5], ["S", "2i", 0.3239, 0.6456, 0.7531], ["O", "2i", 0.0921, 0.6507, 0.8373], ["O", "2i", 0.2849, 0.7875, 0.6006], ["O", "2i", 0.3167, 0.3619, 0.6419], ["O", "2i", 0.3977, 0.2353, 0.0746], ["F", "2i", 0.1238, 0.917, 0.2583]], "relaxed_in": "r²SCAN+U (U = 2.4 eV on Ni)", "starting_structure": "a calculated one from the Open Quantum Materials Database"}, "ground_state": {"method": "r²SCAN+U", "program": "dft", "energy_above_hull_meV_per_atom": 1, "magnetic_order": "antiferromagnetic"}, "notes_on_the_results": {"notes": ["Every transition is moved up by 1.24 eV, which makes the least direct gap 5.87 eV, as in HSE06. That is also its band gap.", "The transition across r²SCAN+U's least direct gap is forbidden or nearly so: its Kane energy 2|p|²/m is under 0.01 eV. No transition at that point up to 3.0 eV higher has a mean Kane energy of 1 eV.", "Some polarisation reaches 1 per μm at 5.91 eV, and at 6.05 eV all of them do, a spread of 0.14 eV. The first polarisation lies at 5° from b and the last at 16° from c, 77° apart.", "Up to 13 eV, the mean ε₂, smoothed, has peaks of 0.74 at 6.6 eV and 3.3 at 11.5 eV."]}, "run_times": {"this_property": ["HSE06 single point with band energies (32 atoms, 24 k-points, bands at 6 k-points, spin-polarised): 78 s on 16 vCPUs (AMD EPYC).", "r²SCAN+U single point with independent-particle optics, 2 runs (32 atoms, 135 k-points, spin-polarised): 68 s (1 k-point for the optics, 74 empty bands) and 18 min (102 empty bands) on 16 vCPUs (AMD EPYC).", "Together these used 5.5 vCPU-hours."]}}